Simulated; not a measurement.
{"formula": "NiGa2Se4", "space_group": "P-3m1", "property": "effective masses", "method": {"name": "r²SCAN+rVV10 without spin–orbit coupling or phonons, as the bare bands' conductivity masses, averaged over each edge's carriers at 300 K", "program": "The DFT code and BoltzTraP2 26.3.1", "known_error": "We have no test on magnets or on bands as narrow as its holes', whose masses depend strongly on the functional, and whose real carriers often hop as small polarons."}, "notes": ["A carrier's mass is the harmonic mean over directions.", "The distance to the next band is the least at one k-point, among the states within 0.1 eV of the edge.", "The masses are averaged over magnetic domains.", "The moments are held in their order, which a real crystal may have lost at 300 K. Another order, even of nearly the same energy, can halve or double a heavy mass.", "The magnetic cell is 4 times as large as the crystal's primitive cell. That folds the bands, so the next band can be the same one, brought from another wavevector.", "The remaining notes are on the crystal's structure and ground state.", "Without a U, the gap in r²SCAN+rVV10 of a compound with moments on an open d shell can be several times too narrow.", "r²SCAN+rVV10 can choose the wrong magnetic order, or give one to a crystal that really has none."], "caution": "The crystal's structure or ground state is in some doubt; see the notes after the results.", "values": {"electron_mass_mₑ": 0.17, "electron_masses_by_direction_mₑ": {"in the ab plane": 0.15, "along c": 0.25}, "electron_density_of_states_mass_mₑ": 0.17, "effective_density_of_conduction_states_at_300_K_per_cm3": 1.8e+18, "distance_to_the_next_conduction_band_of_its_spin_eV": 0.17, "hole_mass_mₑ": 3.7, "hole_masses_by_direction_mₑ": {"in the ab plane": 2.8, "along c": 10}, "hole_density_of_states_mass_mₑ": 7.2, "effective_density_of_valence_states_at_300_K_per_cm3": 4.8e+20, "distance_to_the_next_valence_band_of_its_spin_eV": 0.0}, "structure": {"cell": {"a": 3.787, "c": 12.687}, "sites": [["Ni", "1a", 0, 0, 0], ["Ga", "2d", "1/3", "2/3", 0.2818], ["Se", "2d", "1/3", "2/3", 0.0977], ["Se", "2d", "1/3", "2/3", 0.6296]], "relaxed_in": "r²SCAN+rVV10", "starting_structure": "a calculated one, made by putting other elements into a structure from the Materials Project or the Crystallography Open Database and relaxing it with the learned potential PET-OMat"}, "ground_state": {"method": "r²SCAN+rVV10", "program": "dft", "energy_above_hull_meV_per_atom": 0, "magnetic_order": "antiferromagnetic"}, "notes_on_the_results": {"notes": ["The remaining notes are on the crystal's structure and ground state.", "A non-collinear magnetic order, of which none was calculated, is likely to be lower.", "In its magnetic order, a distortion shifts atoms by up to 0.05 Å, which is averaged out in the structure that is given."]}, "run_times": {"this_property": ["r²SCAN+rVV10 single point with band energies, 7 runs (28 atoms, 144 k-points, spin-polarised): from 77 s (bands at 1 k-point) to 4.5 min (bands at 320 k-points) on 16 vCPUs (AMD EPYC), summing to 23 min.", "BoltzTraP2, band interpolation and Boltzmann transport (28 atoms, 16 bands, 602 irreducible k-points): 46 s on 4 vCPUs (AMD EPYC).", "Together these used 6.2 vCPU-hours."]}}